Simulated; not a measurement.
{"formula": "YFe2Si2", "space_group": "I4/mmm", "property": "magnetic moments under pressure", "method": {"name": "r²SCAN, from cells of slightly less and more volume with the shape and atoms relaxed, at 0 K", "program": "dft", "known_error": "In our tests of r²SCAN on three strongly magnetic metals, the net moment's fall with pressure was within 12% of the measured one in two of them, but three times too small in YFe₂, and in 29 crystals whose d ln m/d ln V was 1 or more, another meta-GGA found no magnetic order in half, and typically differed by a factor of two in the rest."}, "notes": ["The remaining notes are on the crystal's structure and ground state.", "r²SCAN can give a metal moments that are too large, or that the real one lacks, and can choose the wrong order."], "caution": "The crystal's structure or ground state is in some doubt; see the notes after the results.", "values": {"log_moment_slope_with_log_volume": 0.69, "hydrostatic_bulk_modulus_GPa": 127}, "structure": {"cell": {"a": 3.863, "c": 10.454}, "sites": [["Y", "2a", 0, 0, 0], ["Fe", "4d", 0, 0.5, 0.25], ["Si", "4e", 0, 0, 0.3857]], "relaxed_in": "r²SCAN", "starting_structure": "a calculated one from the Materials Project"}, "ground_state": {"method": "r²SCAN", "program": "dft", "energy_above_hull_meV_per_atom": 0, "magnetic_order": "ferromagnetic"}, "notes_on_the_results": {"notes": ["With 2% less and more volume (steps of 0.02 in ln V), and the shape and atoms relaxed, in the same magnetic order, the pressure changes by +2.65 and −2.43 GPa, which is a bulk modulus of 127 GPa. Each 1% of volume changes a by 0.35% and c by 0.31%.", "The integral of the spin density's size, which is 1.19 μB per atom, changes by −1.41% when squeezed and by +1.37% when stretched, so d ln m/d ln V is 0.69. The net moment changes by −0.049 and +0.046 μB per formula unit.", "The remaining notes are on the crystal's structure and ground state.", "Learned potentials relaxed some other structures of this formula and put them higher, and DFT didn't calculate them, so one may still be lower."]}, "run_times": {"this_property": ["r²SCAN relaxation in a fixed cell, 5 runs (5 atoms, 1,125 k-points, spin-polarised): from 5 s to 10 s (both of those: 1 step) on 16 vCPUs, summing to 43 s."]}}